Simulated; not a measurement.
{"formula": "Ce2Ac2O7", "space_group": "Fd-3m", "property": "phonon spectrum", "method": {"name": "harmonic phonons by finite displacements in r²SCAN", "program": "The DFT code for the forces and phonopy 4.13 for the interpolation, with our own scripts for the force constants and sums", "known_error": "In our tests of r²SCAN on insulators without moments, the highest optical frequency at Γ, without any longitudinal shift, was typically 1.3% from the measured one (91 crystals) and the entropy at 298 K 1.2% (62), with nine in ten within about 6 and 4%, but one soft polar mode was 30% too low."}, "notes": ["The force constants are from frozen waves at 3 distinct wavevectors, on a superlattice that is at least 16 Å across.", "The LO–TO splitting is from Born charges and ε∞ found by perturbation theory with r²SCAN.", "The sums over the modes are given whether or not the crystal survives to each temperature, and leave out anharmonicity and thermal expansion.", "An instability between the calculated wavevectors could be missed, as could a weak one to a uniform strain.", "The Debye temperature is that of a Debye spectrum with the same mean frequency, and can lie far from the usual one, which rests on the sound waves.", "The dispersion's lines are in the reciprocal axes of the conventional cell, and run from Γ up to the wave that doubles the primitive cell. A point with * is interpolated, which is least sure for the lowest branches, and can make a real mode imaginary. At ζ = 0 the longitudinal modes have their shift for that direction.", "The vibrations are calculated without spin–orbit coupling, which can shift them with such heavy atoms.", "The remaining notes are on the crystal's structure and ground state.", "The gap in r²SCAN is typically 20 to 30% too narrow, by our tests.", "With spin–orbit coupling a gap in r²SCAN is usually too narrow, so it needn't be nearer the real one than the gap without."], "structure": {"origin_choice": 2, "cell": {"a": 11.395}, "sites": [["Ce", "16c", 0, 0, 0], ["Ac", "16d", 0.5, 0.5, 0.5], ["O", "8b", 0.375, 0.375, 0.375], ["O", "48f", 0.3393, 0.125, 0.125]], "relaxed_in": "r²SCAN", "starting_structure": "a calculated one from the Alexandria database"}, "values": {"has_imaginary_modes": false, "highest_frequency_cm-1": 630, "optical_frequencies_at_gamma_cm-1": [61, 61, 61, 74, 74, 84, 84, 84, 106, 106, 106, 120, 120, 120, 120, 120, 154, 154, 154, 174, 206, 206, 206, 208, 208, 208, 218, 248, 248, 248, 259, 259, 259, 261, 261, 278, 278, 278, 292, 312, 312, 316, 316, 316, 335, 335, 335, 350, 350, 350, 390, 390, 390, 426, 426, 426, 441, 466, 466, 466, 623, 623, 623], "frequencies_at_zone_boundary_cm-1": {"L": [55, 55, 62, 62, 62, 80, 80, 92, 92, 95, 101, 101, 115, 116, 121, 121, 137, 137, 142, 143, 145, 145, 156, 170, 170, 202, 217, 223, 232, 234, 234, 242, 242, 248, 259, 259, 277, 277, 284, 284, 294, 294, 296, 312, 324, 324, 327, 327, 338, 343, 343, 350, 355, 402, 402, 416, 416, 424, 460, 466, 466, 470, 559, 622, 625, 625], "X": [62, 62, 71, 71, 71, 71, 87, 87, 96, 96, 96, 96, 127, 127, 128, 128, 132, 132, 133, 133, 145, 145, 170, 170, 181, 181, 201, 201, 235, 235, 241, 241, 245, 245, 266, 266, 271, 271, 277, 277, 291, 291, 318, 318, 318, 318, 321, 321, 343, 343, 350, 350, 387, 387, 397, 397, 425, 425, 462, 462, 470, 470, 593, 593, 628, 628]}, "dispersion_cm-1": {"(ζ, 0, 0)": {"ζ = 0": [0, 0, 0, 61, 61, 61, 74, 74, 84, 84, 85, 106, 106, 111, 120, 120, 120, 120, 120, 154, 154, 166, 174, 206, 206, 206, 208, 208, 209, 218, 248, 248, 248, 259, 259, 259, 261, 261, 278, 278, 292, 312, 312, 314, 316, 316, 335, 335, 335, 349, 349, 349, 368, 390, 390, 426, 426, 426, 441, 466, 466, 466, 563, 623, 623, 623], "ζ = 1/2*": [40, 40, 64, 65, 65, 72, 74, 84, 90, 90, 101, 101, 107, 117, 121, 121, 123, 124, 131, 147, 147, 163, 170, 182, 182, 197, 207, 220, 229, 230, 230, 245, 246, 246, 262, 262, 271, 276, 276, 276, 295, 303, 305, 318, 318, 318, 327, 327, 342, 348, 348, 352, 359, 394, 394, 415, 426, 426, 457, 464, 464, 470, 570, 615, 626, 626], "ζ = 1": [62, 62, 71, 71, 71, 71, 87, 87, 96, 96, 96, 96, 127, 127, 128, 128, 132, 132, 133, 133, 145, 145, 170, 170, 181, 181, 201, 201, 235, 235, 241, 241, 245, 245, 266, 266, 271, 271, 277, 277, 291, 291, 318, 318, 318, 318, 321, 321, 343, 343, 350, 350, 387, 387, 397, 397, 425, 425, 462, 462, 470, 470, 593, 593, 628, 628]}, "(ζ, ζ, 0)": {"ζ = 0": [0, 0, 0, 61, 61, 61, 74, 74, 84, 84, 85, 106, 106, 111, 120, 120, 120, 120, 120, 154, 154, 166, 174, 206, 206, 206, 208, 208, 209, 218, 248, 248, 248, 259, 259, 259, 261, 261, 278, 278, 292, 312, 312, 314, 316, 316, 335, 335, 335, 349, 349, 349, 368, 390, 390, 426, 426, 426, 441, 466, 466, 466, 563, 623, 623, 623], "ζ = 1/2*": [50, 55, 63, 66, 71, 75, 81, 90, 91, 95, 102, 102, 111, 117, 120, 122, 126, 134, 138, 143, 146, 154, 166, 167, 181, 198, 204, 223, 224, 228, 241, 241, 247, 251, 257, 265, 270, 273, 284, 285, 293, 293, 304, 314, 322, 324, 327, 329, 338, 343, 344, 350, 360, 395, 404, 413, 421, 422, 460, 466, 467, 468, 568, 612, 625, 630], "ζ = 1": [62, 62, 71, 71, 71, 71, 87, 87, 96, 96, 96, 96, 127, 127, 128, 128, 132, 132, 133, 133, 145, 145, 170, 170, 181, 181, 201, 201, 235, 235, 241, 241, 245, 245, 266, 266, 271, 271, 277, 277, 291, 291, 318, 318, 318, 318, 321, 321, 343, 343, 350, 350, 387, 387, 397, 397, 425, 425, 462, 462, 470, 470, 593, 593, 628, 628]}, "(ζ, ζ, ζ)": {"ζ = 0": [0, 0, 0, 61, 61, 61, 74, 74, 84, 84, 85, 106, 106, 111, 120, 120, 120, 120, 120, 154, 154, 166, 174, 206, 206, 206, 208, 208, 209, 218, 248, 248, 248, 259, 259, 259, 261, 261, 278, 278, 292, 312, 312, 314, 316, 316, 335, 335, 335, 349, 349, 349, 368, 390, 390, 426, 426, 426, 441, 466, 466, 466, 563, 623, 623, 623], "ζ = 1/4*": [33, 33, 61, 64, 64, 65, 77, 77, 88, 88, 103, 104, 104, 114, 117, 120, 120, 128, 128, 150, 150, 166, 166, 183, 183, 208, 211, 215, 224, 224, 240, 246, 246, 254, 257, 257, 273, 273, 280, 280, 295, 303, 303, 316, 319, 319, 331, 331, 337, 347, 347, 352, 355, 394, 394, 422, 422, 425, 453, 466, 466, 468, 562, 623, 624, 624], "ζ = 1/2": [55, 55, 62, 62, 62, 80, 80, 92, 92, 95, 101, 101, 115, 116, 121, 121, 137, 137, 142, 143, 145, 145, 156, 170, 170, 202, 217, 223, 232, 234, 234, 242, 242, 248, 259, 259, 277, 277, 284, 284, 294, 294, 296, 312, 324, 324, 327, 327, 338, 343, 343, 350, 355, 402, 402, 416, 416, 424, 460, 466, 466, 470, 559, 622, 625, 625]}}, "density_of_states": {"bin_width_cm-1": 40, "percent_of_modes": [0, 9, 11, 12, 6, 7, 12, 9, 12, 3, 5, 6, 0, 0, 2, 4]}, "mean_frequency_cm-1": 258, "mean_frequency_by_element_cm-1": {"Ce": 165, "Ac": 98, "O": 331}, "debye_temperature_of_the_mean_frequency_K": 495, "widest_gap_cm-1": 87, "branch_groups": [{"branches": 58, "range_cm-1": [0, 426], "kinetic_energy_percent": {"O": 59, "Ac": 21, "Ce": 20}}, {"branches": 4, "range_cm-1": [441, 472], "kinetic_energy_percent": {"O": 95}}, {"branches": 4, "range_cm-1": [559, 630], "kinetic_energy_percent": {"O": 97}}], "zero_point_energy_meV_per_atom": 48.0, "vibrational_free_energy_meV_per_atom": {"50 K": 48, "100 K": 45, "200 K": 31, "298 K": 9, "600 K": -100, "1000 K": -303}, "vibrational_entropy_J_per_K_mol_atoms": {"50 K": 2.4, "100 K": 7.8, "200 K": 18.1, "298 K": 26.1, "600 K": 42.1, "1000 K": 54.6}, "isochoric_heat_capacity_J_per_K_mol_atoms": {"50 K": 4.9, "100 K": 11.1, "200 K": 18.4, "298 K": 21.4, "600 K": 23.9, "1000 K": 24.6}, "isochoric_specific_heat_at_298_K_J_per_g_K": 0.278, "mean_on_site_force_constant_N_per_m": {"Ce": 287, "Ac": 169, "O": 118}, "rms_displacement_along_one_axis_at_298_K_Å": {"Ce": 0.063, "Ac": 0.074, "O": 0.092}, "rms_displacement_along_one_axis_at_0_K_Å": {"Ce": 0.03, "Ac": 0.03, "O": 0.062}}, "ground_state": {"method": "r²SCAN", "program": "dft", "energy_above_hull_meV_per_atom": 0, "magnetic_order": "none"}, "notes_on_the_results": {"notes": ["The optical frequencies at Γ are without the shift of the longitudinal modes, which takes none above the highest.", "The zone's boundary is listed only where a wave doubles the cell. The softest mode there has 86% of its kinetic energy on Ac, and moves the atoms mostly across the wavevector. Ac moves furthest."]}, "run_times": {"this_property": ["r²SCAN single point (22 atoms, 4×4×4 k-mesh): 42 s on 4 vCPUs (Intel Xeon).", "r²SCAN single point, 19 runs: from 41 s (22 atoms, 4×4×4 k-mesh) to 3.3 min (44 atoms, 32 k-points) on 16 vCPUs, summing to 30 min.", "r²SCAN DFPT permittivity and Born charges with their ground state (22 atoms, 4×4×4 k-mesh, 4×4×4 k-mesh for the field's response in a reduced basis): 3.4 min on 16 vCPUs (AMD EPYC).", "phonopy, phonon spectrum and thermal properties from given force constants (22 atoms): 3 s on 4 vCPUs (AMD EPYC).", "phonopy, phonon density of states from given force constants (22 atoms): 2 s on 4 vCPUs (AMD EPYC).", "phonopy, phonon dispersion from given force constants (22 atoms): 2 s on 4 vCPUs (AMD EPYC).", "Together these used 9.1 vCPU-hours."]}}